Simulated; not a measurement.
{"formula": "AcTc2O8Br", "space_group": "C2/m", "property": "orbital make-up of the electronic states", "method": {"name": "r²SCAN, with Löwdin's projections of the states", "program": "our DFT code", "known_error": "In our tests on 61 crystals, our DFT code and VASP agreed within 0.05 eV on a centre and 1 point on a share nine times in ten, but another choice of orbitals often changes a share by 10 to 60% of itself, and typically moves a centre by 0.1 eV, or by 0.3 for an early metal's d and 0.7 for a metal's p."}, "notes": ["Our DFT code projects the states on free atoms' orbitals, made orthogonal by Löwdin's method, and our own script averages over energy, so counts and shares are approximate.", "A shell's centre is the mean energy of the middle 80% of its filled states, over all its element's atoms, and its marks are the means around their 10% and 90% points. Its count includes its share of the bonds, so a formally empty shell has one too.", "What a shell has below the lowest energy that is counted, as in the 2s bands of N, O and F, is left out, so its count can be short.", "Energies are from the valence-band top, and states are counted down to −12 eV. A shell may have gaps between its marks, so its centre is a mean and needn't be a level. Weight in a distant band can pull a mark far out, and the centre too.", "The shares of the highest filled and the lowest empty state are means over any states that are degenerate with them. Those within 0.3 eV can differ, since a flatter band nearby can outweigh that state.", "The rest of the states lies in shells that aren't named, such as most elements' outer s, or in no orbital, as between the atoms. Most metals' empty p shells aren't projected on, so their neighbours' counts and shares take in part of that weight.", "The d shell of Ac is wide enough to take in part of the neighbours' states, so its weight in the filled states can be too high.", "The f shell of Ac is empty in the free atom, so its count is mixed in from other states, and its weight in the filled states depends much on the projection.", "These states are calculated without spin–orbit coupling, which would split Br 4p.", "The remaining notes are on the crystal's structure and ground state.", "The gap in r²SCAN is typically 20 to 30% too narrow, by our tests.", "With spin–orbit coupling a gap in r²SCAN is usually too narrow, so it needn't be nearer the real one than the gap without."], "structure": {"cell": {"a": 12.283, "b": 7.04, "c": 6.17, "beta": 95.27}, "sites": [["Ac", "2a", 0, 0, 0], ["Tc", "4i", 0.3225, 0, 0.776], ["O", "4i", 0.2005, 0, 0.8924], ["O", "4i", 0.298, 0, 0.5033], ["O", "8j", 0.1035, 0.3007, 0.1421], ["Br", "2c", 0, 0, 0.5]], "relaxed_in": "r²SCAN", "starting_structure": "a calculated one from the Alexandria database"}, "values": {"filled_shells": {"Ac 6d": {"electrons_per_atom": 1.0, "centre_eV": -3.15, "lower_mark_eV": -5.8, "upper_mark_eV": -0.4}, "Ac 5f": {"electrons_per_atom": 0.4, "centre_eV": -2.48, "lower_mark_eV": -5.4, "upper_mark_eV": -0.1}, "Tc 4d": {"electrons_per_atom": 4.2, "centre_eV": -5.29, "lower_mark_eV": -5.8, "upper_mark_eV": -5.0}, "O 2p": {"electrons_per_atom": 4.6, "centre_eV": -2.94, "lower_mark_eV": -5.5, "upper_mark_eV": -1.5}, "Br 4p": {"electrons_per_atom": 5.3, "centre_eV": -0.28, "lower_mark_eV": -1.5, "upper_mark_eV": 0.0}}, "shares_within_0.3_eV_of_the_valence_band_top_percent": {"Br 4p": 87, "O 2p": 6, "Ac 6d": 3, "Ac 5f": 2, "Tc 4d": 1, "the rest": 1}, "shares_within_0.3_eV_of_the_conduction_band_bottom_percent": {"Tc 4d": 48, "O 2p": 42, "Ac 6d": 6, "Ac 5f": 1, "Br 4p": 1, "the rest": 2}, "shares_of_the_highest_filled_state_percent": {"Br 4p": 86, "O 2p": 8, "Ac 6d": 4, "Tc 4d": 1, "the rest": 1}, "shares_of_the_lowest_empty_state_percent": {"Tc 4d": 48, "O 2p": 38, "Ac 6d": 12, "the rest": 2}}, "ground_state": {"method": "r²SCAN", "program": "our DFT code", "energy_above_hull_meV_per_atom": 0, "magnetic_order": "none"}, "run_times": {"this_property": ["Our DFT code, r²SCAN single point with density of states (12 atoms, 4×4×4 k-mesh, 9×9×9 k-mesh for the density of states): 45 s on 16 vCPUs (Intel Xeon)."]}}